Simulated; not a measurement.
{"series": "Guests making the same hops into vacancies of amorphous W₆₄B₂₀N₁₆, in which only the guest changes", "guest": "Pt", "host": "amorphous W₆₄B₂₀N₁₆", "what": "One Pt atom on a site of W, hopping into a vacancy of that site's element beside it. A real glass needn't diffuse by vacancies, which can close up, above all when it's warm.", "method": "Plane-wave PAW DFT in our DFT code, in neutral cells at the host's own lattice, with a Gaussian smearing of 0.1 eV and no vibrational terms. r²SCAN relaxed the atoms to about 0.025 eV/Å, and ran climbing-image elastic bands to 0.06, at the one k-point (¼, ¼, ¼) and without the program's default test that a top has only one unstable direction. Its energies are single points with a search for lower electronic states, on a shifted 2×2×2 mesh, with a smooth cutoff centred on 570 eV, and are extrapolated to no smearing. PBEsol and RPBE have the same structures, scaled to the host's volume in that functional, with no relaxation or search of their own, so a very low barrier can come out negative. They start from r²SCAN's state, or for a foreign guest from V to Ni afresh, with a moment on it.", "search": "The learned potential PET-MAD-S 1.6 tried 24 random vacancies, each with up to three of its nearest like atoms. 24 stayed open at both ends of a hop with a barrier, and each took its easiest such hop. r²SCAN ran 12 of them for the host's own atom, and these are among those that it confirmed. So they aren't a fair sample of all its sites, and probably favour that atom over a guest. A guest starts from that atom's band. The potential also relaxed three bowed paths for it, and r²SCAN ran the lowest that went another way, if that was about as low. Other neighbours' hops, and the vacancy's way back round the guest, weren't tried.", "definitions": "The substitution energy is that of exchanging a host atom for the guest, with both elements as reservoirs. It and the binding count from any lower state to which the host relaxed once its atom was put back (host_settled_by_eV). A vacancy's formation energy is against its own element too. The binding is positive where the guest makes the vacancy cheaper to form. The barrier is the path's top over its start. The activation over the host's own atom is the guest's barrier, less that atom's on the same hop and less the binding. An element's reference is its crystal, relaxed in each functional: face-centred cubic Pt; body-centred cubic W. A rate is (kT/h) exp(−barrier/kT), with that prefactor assumed, for a guest that is already at the start. It ignores the hop back, and so is no rate of diffusion. Neighbours lie within 0.45 Å of the sum of the two covalent radii. Charges and volumes are Bader's, and are null where the program warned of unstable basins at or beside the guest, and for Be, whose charges proved erratic. Moments are Hirshfeld's, and in a host that is otherwise no magnet a small one on the cell alone may be an artefact. atoms_near lists those within 3.6 Å of the guest, by their x, y and z from it in Å. band is at the one k-point, and gives each image's distance of the guest from its start in Å, and its energy in eV. Of the other bands, an unfinished one was usually stopped as too high, so its top is no saddle, and one to no well ends under 0.05 eV below its top. band's_warnings are the program's own codes. estimated_change_at_a_relaxed_volume_eV comes from the pressures and the bulk modulus, and isn't included in any value.", "lab_check": "This sort of host hasn't been checked. In metallic glasses, changes between guests in the main method's mean activation over the host's own atom missed those in measured activation energies of diffusion by 105% of their size.", "known_errors": "Sites differ, and one guest's barriers in one host scatter by a median 60% of their mean. A missed path leaves a barrier too high. Twice as many bowed paths from another seed moved 48 barriers by a mean of 0.000 eV (0.0% of their mean size). Going from the one k-point to the mesh moved 1309 barriers of voids and vacancies by a mean of 0.05 eV (5% of their mean size), and a 3×3×3 mesh then moved 16 voids' barriers by a mean of 0.02 eV (1% of their mean size). VASP's r²SCAN, on the same structures, differed from 23 barriers by a mean of 0.005 eV (0.5% of their mean size). The test of a top's order left 13 voids' barriers unchanged, 12 of them in metallic glasses. Three more, in trial cells of nitrides, gave no comparison, as the repeat found a lower start. No larger cell was tried.", "the_host": {"cells": "3 periodic cells with no surface, chosen from four or five for a low energy and no strong Bragg peak, though so small a cell can be partly ordered or demixed. Learned potentials quenched them from the melt (NEP89, under 1 GPa, at about 10 and 200 K/ps; PET-MAD-S 1.6 at about 400 K/ps), with springs to keep hot anions from pairing. The learned PET-MAD-S 1.6 annealed each briefly and kept whichever of 630 or more local disturbances, swaps of unlike atoms among them, lowered it, and r²SCAN relaxed it to about zero stress. Such a glass can still settle further, and a deposited film can be more porous, less pure or crystalline.", "atoms_in_a_cell": {"B": 22, "N": 18, "W": 70}, "in_r²SCAN_without_spin": {"density_g_cm3": 16.06, "one_cell's_rough_bulk_modulus_GPa": 290, "states_at_the_Fermi_level_per_eV_and_atom": 0.43, "mean_Bader_charges_e": {"B": -0.95, "N": -1.54, "W": 0.7}}}, "over_the_hops": {"on_W_sites": {"substitution_energy_eV": {"count": 4, "mean": {"r²SCAN": 0.2, "PBEsol": 0.24, "RPBE": 0.2}, "r²SCAN's_range": [-0.35, 0.71], "r²SCAN's_standard_error": 0.22, "methods'_agreement_beyond_0.05_eV": {"on_each_member's_sign": {"agree": 4, "disagree": 0}, "on_each_pair's_order": {"agree": 5, "disagree": 0, "too_close_to_tell": 1}}}, "binding_to_the_vacancy_eV": {"count": 4, "mean": {"r²SCAN": 0.33, "PBEsol": 0.32, "RPBE": 0.33}, "r²SCAN's_range": [0.03, 0.65], "r²SCAN's_standard_error": 0.16, "methods'_agreement_beyond_0.05_eV": {"on_each_member's_sign": {"agree": 3, "disagree": 0, "too_close_to_tell": 1}, "on_each_pair's_order": {"agree": 4, "disagree": 0, "too_close_to_tell": 2}}}, "barrier_eV": {"count": 4, "mean": {"r²SCAN": 0.49, "PBEsol": 0.42, "RPBE": 0.4}, "r²SCAN's_range": [0.14, 0.98], "r²SCAN's_standard_error": 0.19, "methods'_agreement_beyond_0.05_eV": {"on_each_member's_sign": {"agree": 4, "disagree": 0}, "on_each_pair's_order": {"agree": 5, "disagree": 0, "too_close_to_tell": 1}}}, "activation_over_the_host's_own_atom_eV": {"count": 4, "mean": {"r²SCAN": -0.73, "PBEsol": -0.64, "RPBE": -0.69}, "r²SCAN's_range": [-1.16, -0.03], "r²SCAN's_standard_error": 0.27, "methods'_agreement_beyond_0.05_eV": {"on_each_member's_sign": {"agree": 3, "disagree": 1}, "on_each_pair's_order": {"agree": 5, "disagree": 0, "too_close_to_tell": 1}}}}}, "hops": [{"hop": 1, "cell": 2, "between_sites_of": "W", "barrier_eV": {"r²SCAN": 0.98, "PBEsol": 0.87, "RPBE": 0.85}, "end_over_start_eV": {"r²SCAN": 0.16, "PBEsol": 0.08, "RPBE": 0.11}, "substitution_energy_eV": {"r²SCAN": 0.17, "PBEsol": 0.23, "RPBE": 0.19}, "binding_to_the_vacancy_eV": {"r²SCAN": 0.57, "PBEsol": 0.53, "RPBE": 0.58}, "activation_over_the_host's_own_atom_eV": {"r²SCAN": -0.6, "PBEsol": -0.36, "RPBE": -0.5}, "barrier_of_the_host's_own_atom_eV": {"r²SCAN": 1.01, "PBEsol": 0.71, "RPBE": 0.78}, "vacancy's_formation_energy_with_no_guest_eV": {"r²SCAN": 1.49, "PBEsol": 1.82, "RPBE": 1.51}, "log10_of_the_hop's_rate_per_s": {"100 °C": {"r²SCAN": -0.3, "PBEsol": 1.1, "RPBE": 1.4, "spread": 1.7}, "400 °C": {"r²SCAN": 5.8, "PBEsol": 6.6, "RPBE": 6.8, "spread": 1.0}}, "in_r²SCAN": {"with_no_vacancy": {"distance_from_the_site_Å": 0.1, "neighbours": {"B": {"count": 2, "shortest_Å": 2.15, "mean_Å": 2.24}, "N": {"count": 1, "shortest_Å": 2.11, "mean_Å": 2.11}, "W": {"count": 9, "shortest_Å": 2.69, "mean_Å": 2.92}}, "charge_e": -0.59, "volume_Å³": 17.0, "moment_μB": 0.0}, "at_the_start": {"neighbours": {"B": {"count": 2, "shortest_Å": 2.17, "mean_Å": 2.18}, "N": {"count": 1, "shortest_Å": 2.22, "mean_Å": 2.22}, "W": {"count": 8, "shortest_Å": 2.74, "mean_Å": 2.91}}, "charge_e": -0.61, "volume_Å³": 18.4, "moment_μB": 0.0, "atoms_near": "B -1.20 0.08 1.80; B 0.47 2.11 -0.40; N -0.43 -0.83 -2.02; W 0.05 2.12 1.74; W -2.05 1.86 0.24; W -0.65 -2.33 1.37; W -0.27 1.37 -2.41; W 1.75 -0.50 -2.14; W -2.06 -1.85 -0.92; N 1.03 -2.87 0.27; N 2.86 -1.11 -0.51; W 0.74 -0.17 3.05; W 2.35 -1.83 1.45; B -3.31 0.15 -1.09; W -3.34 -0.57 1.12"}, "at_the_top": {"neighbours": {"B": {"count": 2, "shortest_Å": 2.12, "mean_Å": 2.38}, "N": {"count": 1, "shortest_Å": 2.21, "mean_Å": 2.21}, "W": {"count": 8, "shortest_Å": 2.65, "mean_Å": 3.02}}, "charge_e": -0.41, "volume_Å³": 18.4, "moment_μB": 0.0, "atoms_near": "B -0.83 1.82 -0.69; N 1.58 -1.36 -0.73; B -2.22 -0.23 1.41; W -1.13 1.86 1.50; W 0.59 -0.90 -2.47; W 1.25 -2.24 1.25; W -0.38 -0.50 2.82; B 2.08 1.60 -1.25; B 1.89 -0.37 2.20; W -1.39 0.91 -2.61; N -1.69 -1.25 -2.35; N -0.06 -3.22 -0.02; W -1.72 -2.63 1.05; W 0.97 3.18 0.03; W 1.23 1.91 2.50; W 3.19 -0.23 -1.30; W -3.13 1.49 -0.09; B -0.36 2.84 -1.98"}, "moving_most_across_the_top": "the guest", "at_the_end": {"neighbours": {"B": {"count": 3, "shortest_Å": 2.21, "mean_Å": 2.28}, "N": {"count": 1, "shortest_Å": 2.24, "mean_Å": 2.24}, "W": {"count": 8, "shortest_Å": 2.7, "mean_Å": 2.86}}, "charge_e": -0.6, "volume_Å³": 17.6, "moment_μB": 0.0}, "jump_Å": 2.15, "neighbours_left_behind": 6, "other_atoms_that_moved_over_1_Å": [], "band": [[0.0, 0.0], [0.0, 0.12], [0.3, 0.28], [0.7, 0.54], [1.2, 0.9], [1.8, 0.32], [2.1, 0.09]], "moved_with_spin": false, "rise_in_the_cell's_pressure_from_start_to_top_GPa": -0.31, "estimated_change_at_a_relaxed_volume_eV": {"barrier": -0.01}}}, {"hop": 2, "cell": 2, "between_sites_of": "W", "barrier_eV": {"r²SCAN": 0.14, "PBEsol": 0.11, "RPBE": 0.11}, "end_over_start_eV": {"r²SCAN": -1.23, "PBEsol": -1.2, "RPBE": -1.14}, "substitution_energy_eV": {"r²SCAN": 0.71, "PBEsol": 0.73, "RPBE": 0.68}, "binding_to_the_vacancy_eV": {"r²SCAN": 0.08, "PBEsol": 0.07, "RPBE": 0.1}, "activation_over_the_host's_own_atom_eV": {"r²SCAN": -1.12, "PBEsol": -0.98, "RPBE": -1.02}, "barrier_of_the_host's_own_atom_eV": {"r²SCAN": 1.18, "PBEsol": 1.02, "RPBE": 1.04}, "vacancy's_formation_energy_with_no_guest_eV": {"r²SCAN": 1.67, "PBEsol": 1.92, "RPBE": 1.61}, "log10_of_the_hop's_rate_per_s": {"100 °C": {"r²SCAN": 11.1, "PBEsol": 11.4, "RPBE": 11.4, "spread": 0.3}, "400 °C": {"r²SCAN": 12.1, "PBEsol": 12.3, "RPBE": 12.3, "spread": 0.2}}, "in_r²SCAN": {"with_no_vacancy": {"distance_from_the_site_Å": 0.1, "neighbours": {"B": {"count": 2, "shortest_Å": 2.34, "mean_Å": 2.47}, "N": {"count": 1, "shortest_Å": 2.24, "mean_Å": 2.24}, "W": {"count": 10, "shortest_Å": 2.61, "mean_Å": 2.87}}, "charge_e": -0.72, "volume_Å³": 16.7, "moment_μB": 0.0}, "at_the_start": {"neighbours": {"B": {"count": 2, "shortest_Å": 2.32, "mean_Å": 2.41}, "N": {"count": 1, "shortest_Å": 2.13, "mean_Å": 2.13}, "W": {"count": 10, "shortest_Å": 2.71, "mean_Å": 2.96}}, "charge_e": -0.56, "volume_Å³": 18.1, "moment_μB": 0.0, "atoms_near": "N 1.74 -0.47 -1.13; B -2.30 -0.18 0.25; B 0.00 -2.48 0.35; W -1.40 1.15 2.02; W 0.46 -1.57 -2.17; W 0.44 2.28 -1.48; W -1.64 0.43 -2.26; B -0.63 2.73 0.42; W -1.47 -1.56 1.87; W -1.81 -2.06 -0.92; W 2.94 0.58 0.12; W 1.26 2.36 1.60; B 0.52 0.97 3.03; W 2.47 -2.25 -0.38; W -2.67 2.02 -0.32"}, "at_the_top": {"neighbours": {"B": {"count": 2, "shortest_Å": 2.31, "mean_Å": 2.44}, "N": {"count": 1, "shortest_Å": 2.19, "mean_Å": 2.19}, "W": {"count": 8, "shortest_Å": 2.7, "mean_Å": 2.92}}, "charge_e": -0.53, "volume_Å³": 19.1, "moment_μB": 0.0, "atoms_near": "N 1.31 -0.14 -1.75; B -0.43 -2.26 -0.24; B 0.08 1.06 2.35; W -1.88 1.36 1.38; W -1.97 -1.32 1.30; W 2.57 0.78 -0.45; B -2.84 0.03 -0.31; W 0.80 2.60 1.03; W -0.01 -1.27 -2.68; W 1.97 -2.02 -0.95; B -1.10 2.94 -0.18; W -0.01 2.40 -2.03; W -2.26 -1.83 -1.48; W -2.14 0.60 -2.80"}, "moving_most_across_the_top": "the guest", "at_the_end": {"neighbours": {"B": {"count": 2, "shortest_Å": 2.2, "mean_Å": 2.3}, "W": {"count": 8, "shortest_Å": 2.63, "mean_Å": 2.91}}, "charge_e": -0.78, "volume_Å³": 20.1, "moment_μB": 0.0}, "jump_Å": 2.07, "neighbours_left_behind": 7, "other_atoms_that_moved_over_1_Å": [], "band": [[0.0, 0.0], [0.3, 0.06], [0.8, 0.14], [1.1, -0.01], [1.4, -0.51], [1.7, -0.98], [1.9, -1.25], [2.1, -1.31]], "moved_with_spin": false, "rise_in_the_cell's_pressure_from_start_to_top_GPa": -0.46, "estimated_change_at_a_relaxed_volume_eV": {"barrier": -0.02}}}, {"hop": 3, "cell": 3, "between_sites_of": "W", "barrier_eV": {"r²SCAN": 0.26, "PBEsol": 0.15, "RPBE": 0.1}, "end_over_start_eV": {"r²SCAN": -0.72, "PBEsol": -0.79, "RPBE": -0.77}, "substitution_energy_eV": {"r²SCAN": 0.28, "PBEsol": 0.43, "RPBE": 0.2}, "binding_to_the_vacancy_eV": {"r²SCAN": 0.65, "PBEsol": 0.68, "RPBE": 0.59}, "activation_over_the_host's_own_atom_eV": {"r²SCAN": -1.16, "PBEsol": -1.27, "RPBE": -1.13}, "barrier_of_the_host's_own_atom_eV": {"r²SCAN": 0.77, "PBEsol": 0.74, "RPBE": 0.65}, "vacancy's_formation_energy_with_no_guest_eV": {"r²SCAN": 1.85, "PBEsol": 2.05, "RPBE": 1.83}, "log10_of_the_hop's_rate_per_s": {"100 °C": {"r²SCAN": 9.4, "PBEsol": 10.9, "RPBE": 11.6, "spread": 2.2}, "400 °C": {"r²SCAN": 11.2, "PBEsol": 12.0, "RPBE": 12.4, "spread": 1.2}}, "in_r²SCAN": {"with_no_vacancy": {"distance_from_the_site_Å": 0.7, "neighbours": {"W": {"count": 8, "shortest_Å": 2.58, "mean_Å": 2.72}}, "charge_e": -0.94, "volume_Å³": 18.4, "moment_μB": 0.0}, "at_the_start": {"neighbours": {"N": {"count": 1, "shortest_Å": 2.25, "mean_Å": 2.25}, "W": {"count": 10, "shortest_Å": 2.59, "mean_Å": 2.95}}, "charge_e": -0.78, "volume_Å³": 20.1, "moment_μB": 0.0, "atoms_near": "N -0.47 1.87 -1.16; W -0.02 -2.57 -0.29; W -0.04 -1.51 2.30; W 0.85 2.62 0.65; W -0.23 1.10 2.62; W -1.84 2.16 0.31; N 1.87 0.87 -2.00; W 2.34 -1.66 0.48; W -1.89 0.75 -2.26; W 2.98 0.96 -0.22; B 1.63 -2.10 -1.76; W 0.83 -0.56 -3.10; W -2.45 -1.81 -1.19"}, "at_the_top": {"neighbours": {"W": {"count": 9, "shortest_Å": 2.58, "mean_Å": 2.92}}, "charge_e": -0.91, "volume_Å³": 20.9, "moment_μB": 0.0, "atoms_near": "W 0.66 -2.44 -0.52; N 0.14 2.12 -1.46; W 0.65 -1.40 2.13; W -1.19 2.41 0.05; W 0.43 1.23 2.44; W -1.83 -1.75 -1.39; W -1.23 0.91 -2.57; W 1.46 2.65 0.40; W -3.18 0.58 -0.47; W 3.01 -1.54 0.27; N 2.55 0.95 -2.15; B -3.16 -1.55 0.45; W -2.29 1.48 2.30"}, "moving_most_across_the_top": "the guest", "at_the_end": {"neighbours": {"B": {"count": 1, "shortest_Å": 2.58, "mean_Å": 2.58}, "W": {"count": 10, "shortest_Å": 2.63, "mean_Å": 2.8}}, "charge_e": -1.15, "volume_Å³": 19.6, "moment_μB": 0.0}, "jump_Å": 1.85, "neighbours_left_behind": 5, "other_atoms_that_moved_over_1_Å": [], "band": [[0.0, 0.0], [0.1, 0.03], [0.3, 0.13], [0.7, 0.26], [1.2, -0.03], [1.5, -0.4], [1.8, -0.62], [1.9, -0.67]], "moved_with_spin": false, "rise_in_the_cell's_pressure_from_start_to_top_GPa": 0.16, "estimated_change_at_a_relaxed_volume_eV": {"barrier": 0.01}}}, {"hop": 4, "cell": 3, "between_sites_of": "W", "barrier_eV": {"r²SCAN": 0.59, "PBEsol": 0.55, "RPBE": 0.52}, "end_over_start_eV": {"r²SCAN": -0.87, "PBEsol": -0.82, "RPBE": -0.73}, "substitution_energy_eV": {"r²SCAN": -0.35, "PBEsol": -0.42, "RPBE": -0.3}, "binding_to_the_vacancy_eV": {"r²SCAN": 0.03, "PBEsol": 0.0, "RPBE": 0.06}, "activation_over_the_host's_own_atom_eV": {"r²SCAN": -0.03, "PBEsol": 0.06, "RPBE": -0.09}, "barrier_of_the_host's_own_atom_eV": {"r²SCAN": 0.58, "PBEsol": 0.49, "RPBE": 0.55}, "vacancy's_formation_energy_with_no_guest_eV": {"r²SCAN": 2.36, "PBEsol": 2.52, "RPBE": 2.25}, "log10_of_the_hop's_rate_per_s": {"100 °C": {"r²SCAN": 4.9, "PBEsol": 5.4, "RPBE": 5.8, "spread": 0.9}, "400 °C": {"r²SCAN": 8.7, "PBEsol": 9.0, "RPBE": 9.2, "spread": 0.5}}, "in_r²SCAN": {"with_no_vacancy": {"distance_from_the_site_Å": 0.1, "neighbours": {"B": {"count": 4, "shortest_Å": 2.13, "mean_Å": 2.19}, "W": {"count": 9, "shortest_Å": 2.73, "mean_Å": 2.94}}, "charge_e": -1.02, "volume_Å³": 17.1, "moment_μB": 0.0}, "at_the_start": {"neighbours": {"B": {"count": 4, "shortest_Å": 2.14, "mean_Å": 2.19}, "W": {"count": 8, "shortest_Å": 2.68, "mean_Å": 2.95}}, "charge_e": -1.02, "volume_Å³": 18.3, "moment_μB": 0.0, "atoms_near": "B -1.90 0.07 -0.98; B 1.88 0.24 1.06; B -0.05 -2.14 0.55; B -0.12 0.96 2.02; W 0.36 -0.74 -2.55; W -1.86 -1.05 1.73; W 2.08 1.47 -1.17; W 2.23 -1.69 -0.29; W -1.73 -2.33 -0.85; W -0.99 2.78 0.66; W 0.85 -1.50 2.61; W 1.77 2.62 1.28; B 0.74 3.33 -0.53"}, "at_the_top": {"neighbours": {"B": {"count": 3, "shortest_Å": 2.08, "mean_Å": 2.26}, "W": {"count": 7, "shortest_Å": 2.66, "mean_Å": 2.9}}, "charge_e": -0.78, "volume_Å³": 18.9, "moment_μB": 0.0, "atoms_near": "B -1.48 -1.36 -0.55; B 0.92 2.07 -0.02; B 0.47 -0.38 2.34; W 2.56 0.15 -0.70; W -1.10 2.15 1.12; B 2.12 -1.01 1.47; W -1.22 -1.89 1.72; W 0.62 -2.02 -1.91; W -2.89 0.62 -0.57; W 2.05 1.42 1.69; N -2.63 0.88 1.43; W -0.55 2.91 -1.35; B 0.34 -3.27 0.77"}, "moving_most_across_the_top": "the guest", "at_the_end": {"neighbours": {"B": {"count": 2, "shortest_Å": 2.16, "mean_Å": 2.22}, "W": {"count": 9, "shortest_Å": 2.67, "mean_Å": 2.86}}, "charge_e": -1.09, "volume_Å³": 19.2, "moment_μB": 0.0}, "jump_Å": 2.34, "neighbours_left_behind": 8, "other_atoms_that_moved_over_1_Å": [], "band": [[0.0, 0.0], [0.2, 0.16], [0.7, 0.38], [1.0, 0.45], [1.4, 0.61], [1.9, 0.23], [2.2, -0.54], [2.4, -0.78], [2.3, -0.86]], "moved_with_spin": false, "rise_in_the_cell's_pressure_from_start_to_top_GPa": -0.15, "estimated_change_at_a_relaxed_volume_eV": {"barrier": -0.01}}}], "run_times": ["r²SCAN relaxations and elastic bands in our DFT code, for a hop into a vacancy, 4 runs (109 atoms): 33 to 39 s each on one H200.", "searches for lower electronic states, and single points in r²SCAN, PBEsol and RPBE, in our DFT code, 7 runs (109 to 110 atoms): 907 to 3,305 s each on 16 vCPUs (AMD EPYC).", "a search for paths on the learned potential PET-MAD-S 1.6, 4 runs (109 atoms): 486 to 700 s each on 4 vCPUs (AMD EPYC).", "r²SCAN relaxations and elastic bands in our DFT code, for a hop into a vacancy, 4 runs (109 atoms): 29 to 42 s each on one H100.", "searches for lower electronic states, and single points in r²SCAN, PBEsol and RPBE, in our DFT code, 8 runs (109 to 110 atoms): 35 to 110 s each on one H100.", "r²SCAN relaxations in our DFT code, of a guest on the host's site, 4 runs (110 atoms): 150 to 271 s each on 8 vCPUs (AMD EPYC 9755).", "r²SCAN relaxation of an element's crystal in our DFT code, 2 runs (1 atoms): 10 to 20 s each on 8 vCPUs (AMD EPYC).", "PBEsol relaxation of an element's crystal in our DFT code, 2 runs (1 atoms): 7 to 20 s each on 8 vCPUs (AMD EPYC).", "RPBE relaxation of an element's crystal in our DFT code, 2 runs (1 atoms): 7 to 13 s each on 8 vCPUs (AMD EPYC)."]}